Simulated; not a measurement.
{"formula": "Cu2ZnSnSe3S", "space_group": "P1", "property": "Raman spectrum", "method": {"name": "harmonic modes at Γ, from force constants, Born charges and Raman tensors by perturbation theory in r²SCAN, with Placzek's formula for a powder's areas at 532 nm and 300 K, off resonance", "program": "The DFT code, with our own scripts for the modes, their symmetries and their areas", "known_error": "In our tests on 40 insulators, half of 110 measured Raman lines were met within 1.4%, and nine in ten within 7%."}, "notes": ["Strongest means of largest area. Widths aren't calculated, and a narrow line may stand taller.", "Stability away from Γ wasn't calculated.", "The values leave out spin–orbit coupling.", "The remaining notes are on the crystal's structure and ground state.", "The ground state's two gaps alone don't show whether spin–orbit coupling has inverted the bands.", "r²SCAN puts Cu's and Ag's filled d levels too high, so such a compound's gap is typically 0.6 to 1.1 eV too narrow, and can close."], "caution": "Some of these results are doubtful; see the notes after them.", "values": {"lines_allowed_by_symmetry": 21, "strongest_line_cm-1": null, "strongest_line_percent_of_area": null, "strongest_line_efficiency_1e-9_per_cm_per_sr": null, "total_efficiency_1e-9_per_cm_per_sr": null, "lines": [{"frequency_cm-1": 63, "symmetry": "A", "area_percent_of_strongest": null, "kinetic_energy_and_motion": "Cu 54%, Se 28%"}, {"frequency_cm-1": 144, "symmetry": "A", "area_percent_of_strongest": null, "kinetic_energy_and_motion": "Cu 64%, Zn 18%"}, {"frequency_cm-1": 162, "symmetry": "A", "area_percent_of_strongest": null, "kinetic_energy_and_motion": "Cu 53%, Zn 22%, Se 15%"}, {"frequency_cm-1": 173, "symmetry": "A", "area_percent_of_strongest": null, "kinetic_energy_and_motion": "Se 59%, Cu 35%"}, {"frequency_cm-1": 177, "symmetry": "A", "area_percent_of_strongest": null, "kinetic_energy_and_motion": "Se 62%, Cu 32%"}, {"frequency_cm-1": 179, "symmetry": "A", "area_percent_of_strongest": null, "kinetic_energy_and_motion": "Se 80%, Cu 16%"}, {"frequency_cm-1": 186, "symmetry": "A", "area_percent_of_strongest": null, "kinetic_energy_and_motion": "Se 73%, Zn 15%"}, {"frequency_cm-1": 197, "symmetry": "A", "area_percent_of_strongest": null, "kinetic_energy_and_motion": "Se 86%"}, {"frequency_cm-1": 288, "symmetry": "A", "area_percent_of_strongest": null, "kinetic_energy_and_motion": "S 83%; stretches Zn–S"}, {"frequency_cm-1": 308, "symmetry": "A", "area_percent_of_strongest": null, "kinetic_energy_and_motion": "S 84%"}], "other_lines_cm-1": [66, 78, 83, 88, 89, 138, 202, 207, 224, 225, 280], "optical_modes_by_where_symmetry_allows_them": {"Raman and infrared": "21A"}, "mean_electronic_permittivity": null}, "structure": {"cell": {"a": 5.624, "b": 5.628, "c": 6.874, "alpha": 114.06, "beta": 113.92, "gamma": 90.15}, "sites": [["Cu", "1a", 0, 0, 0], ["Cu", "1a", 0.2948, 0.7635, 0.5278], ["Zn", "1a", 0.5274, 0.4821, 0.0081], ["Sn", "1a", 0.7695, 0.2396, 0.5152], ["Se", "1a", 0.1619, 0.6408, 0.775], ["Se", "1a", 0.3737, 0.3729, 0.254], ["Se", "1a", 0.9129, 0.8533, 0.2542], ["S", "1a", 0.6445, 0.1124, 0.771]], "relaxed_in": "r²SCAN", "starting_structure": "a calculated one from the Materials Project"}, "ground_state": {"method": "r²SCAN", "program": "dft", "energy_above_hull_meV_per_atom": 16, "magnetic_order": "none"}, "notes_on_the_results": {"notes": ["Of the 21 lines, 10 are described in full.", "In r²SCAN the crystal has almost no gap, so any laser would be in resonance.", "In r²SCAN the least direct gap is only 0.19 eV, which is too small for us to rely on the response to a field.", "In r²SCAN the least direct gap is only 0.19 eV, which is too small for us to rely on a response of third order.", "The program's own bound on the numerical error of the Raman tensors, in r²SCAN, stayed over a quarter of their largest entry on the meshes that were tried. That happens where the bands are light and the gap is narrow, and here the gap on the k-mesh is about 0.2 eV. So the lines' areas, the permittivity and any longitudinal frequency are unsettled, and nothing that rests on them counts as a value.", "By the unsettled areas, the line of largest area, at 197 cm⁻¹ and of symmetry A, has an efficiency of 149522 × 10⁻⁹ per cm and steradian, and 32% of the area of all the transverse lines. Together, they have 473000 in the same unit.", "The Raman tensors hadn't settled with the k-points and the real-space grids. The DFT code bounds their error by 35% of the largest entry, and a strength goes as their square.", "With a least direct gap of only 0.19 eV in r²SCAN, the Raman strengths are rough, and in our test a gap of 1.2 eV gave ZnO the wrong strongest line. They grow fast as a gap narrows, so any error in the gap shows in them, and a laser of 2.33 eV that is near the real gap, or above it, gives other strengths, by resonance.", "Polar modes are given at their transverse frequencies, with only the Raman area that is scattered near those. Their longitudinal and oblique waves scatter at other frequencies, up to 320 cm⁻¹, and are left out of the lines, the total and the shares."]}, "run_times": {"this_property": ["r²SCAN DFPT Γ-point phonons with their ground state (8 atoms, 294 k-points): 26 min on 16 vCPUs (AMD EPYC).", "r²SCAN DFPT Γ-point phonons, permittivity and Born charges with their ground state (8 atoms, 294 k-points, 1,440-point k-mesh for the field's response in a reduced basis): 73 min on 16 vCPUs (Intel Xeon).", "r²SCAN DFPT Raman tensors and χ⁽²⁾ with their ground state, 2 runs (8 atoms, 10×10×10 k-mesh for the field's response in a reduced basis): 92 min (180 k-points) and 2.8 h (4×4×4 k-mesh) on 16 vCPUs.", "Together these used 95 vCPU-hours."]}}